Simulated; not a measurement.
{"formula": "Cs2PtH4", "space_group": "P4_2/mnm", "property": "Seebeck coefficient against doping and temperature", "of": {"carriers": "holes"}, "method": {"name": "Boltzmann equation at a constant relaxation time, on r²SCAN's bands with spin–orbit coupling", "program": "The DFT code and BoltzTraP2 26.3.1", "known_error": "In our only tests with gaps over 1 eV in r²SCAN, on three oxides and TiCoSb, whose gaps reach 2.2 eV, it fell short of all 14 measured coefficients, typically by a third. Our checks add no k-points between the lines that a note describes, so a value can occasionally be off by several times what they show, above all where many bands cross near an edge, as in a supercell."}, "notes": ["Each mass is that of one parabolic band with as many holes and the same conductivity or Seebeck coefficient.", "The values without an axis are for grains of all orientations side by side.", "While one sign of carrier conducts, the coefficient depends on how the relaxation time changes with energy, and not on its length. The second set of values has scattering in proportion to the density of states, which in doped crystals missed measurements by more, nearly always falling short, and sometimes had the wrong sign.", "Doping only moves the Fermi level in the static crystal's bands, which is crude at 10²¹ per cm³. Phonon drag and polarons are left out, and whether the crystal can be so doped or so heated isn't calculated.", "The remaining notes are on the crystal's structure and ground state.", "The gap in r²SCAN is typically 20 to 30% too narrow, by our tests.", "With spin–orbit coupling a gap in r²SCAN is usually too narrow, so it needn't be nearer the real one than the gap without."], "caution": "Some of these results are doubtful; see the notes after them.", "values": {"net_doping_per_cm3": [1e+18, 1e+19, 1e+20, 1e+21], "seebeck_coefficient_microvolt_per_K": {"300 K": [783, 585, 386, 189], "600 K": [812, 614, 415, 212], "900 K": [823, 625, 426, 223]}, "seebeck_coefficient_with_scattering_by_density_of_states_microvolt_per_K": {"300 K": [755, 557, 359, 170], "600 K": [815, 617, 418, 219], "900 K": [830, 632, 433, 232]}, "seebeck_coefficient_by_axis_microvolt_per_K": {"a": {"300 K": [781, 583, 385, 186], "600 K": [811, 612, 414, 211], "900 K": [823, 625, 426, 224]}, "c": {"300 K": [785, 587, 388, 191], "600 K": [813, 615, 416, 214], "900 K": [823, 624, 426, 223]}}, "conductivity_over_relaxation_time_1e18_per_ohm_m_s": {"300 K": [0.0013, 0.013, 0.13, 1.1], "600 K": [0.00072, 0.0072, 0.072, 0.66], "900 K": [0.00049, 0.0049, 0.049, 0.46]}, "conductivity_over_relaxation_time_by_axis_1e18_per_ohm_m_s": {"a": {"300 K": [0.001, 0.01, 0.099, 0.89], "600 K": [0.00055, 0.0055, 0.055, 0.51], "900 K": [0.00038, 0.0038, 0.037, 0.35]}, "c": {"300 K": [0.0019, 0.019, 0.18, 1.7], "600 K": [0.0011, 0.011, 0.11, 0.98], "900 K": [0.00073, 0.0073, 0.072, 0.67]}}, "fermi_level_below_the_valence_band_top_eV": {"300 K": [-0.19, -0.13, -0.07, 0.0], "600 K": [-0.42, -0.3, -0.18, -0.06], "900 K": [-0.67, -0.49, -0.31, -0.12]}, "conductivity_mass_in_electron_masses": {"300 K": [22, 22, 22, 25], "600 K": [39, 39, 39, 42], "900 K": [57, 57, 58, 62]}, "seebeck_mass_in_electron_masses": {"300 K": [9.4, 9.4, 9.4, 8.7], "600 K": [5.9, 5.9, 5.8, 5.3], "900 K": [4.3, 4.3, 4.2, 3.9]}, "highest_power_factor_over_relaxation_time_1e10_W_per_m_K2_s": {"300 K": 4.1, "600 K": 3.0, "900 K": 2.3}, "doping_at_that_power_factor_per_cm3": {"300 K": 1e+21, "600 K": 1e+21, "900 K": 1e+21}, "seebeck_coefficient_at_that_power_factor_microvolt_per_K": {"300 K": 192, "600 K": 212, "900 K": 223}, "gap_of_these_bands_eV": 3.28}, "structure": {"cell": {"a": 6.195, "c": 8.779}, "sites": [["Cs", "4d", 0, 0.5, 0.25], ["Pt", "2a", 0, 0, 0], ["H", "4e", 0, 0, 0.1878], ["H", "4f", 0.1883, 0.1883, 0]], "relaxed_in": "r²SCAN", "starting_structure": "a calculated one from the Materials Project"}, "ground_state": {"method": "r²SCAN", "program": "dft", "energy_above_hull_meV_per_atom": 0, "magnetic_order": "none"}, "notes_on_the_results": {"notes": ["The holes are so heavy that they may hop rather than move in bands, which the calculation assumes.", "The bands have a gap of 3.28 eV, against a gap of 3.61 eV without spin–orbit coupling.", "Within 0.3 eV of their top, the valence bands have maxima at Γ (one valley), at R (one valley, 0.06 eV lower), at Γ (one valley, 0.22 eV lower) and at Z (one valley, 0.27 eV lower). Valleys with a barrier of under 15 meV between them count as one. Where two bands cross, the interpolation can make the crossing look like a valley.", "The sums count the calculated bands' states within 1.2 eV of the band edges, with BoltzTraP2's limit on the Fermi function's argument (fd._FD_XMAX) set to 60. For the second set, our script finds the mean squared velocity at each energy in bins of 0.005 meV, on up to eight randomly shifted k-meshes.", "BoltzTraP2 interpolated the bands from 318 k-points that symmetry leaves distinct, and misses further points near the edges by about 1 meV. The crystal's lattice planes lie up to 8.8 Å apart, so each k-point near a band edge was put on a line of 12 across the zone, at right angles to those planes. As a check, the sums were repeated with lines of half as many, and with a Fourier series that is smoother from one line to the next, each time with other random shifts. That changes the given tables of Seebeck coefficients and conductivities by 3% or less, with a coefficient's size taken as at least 86 μV/K and at most 500.", "The highest power factor is sought among the dopings of 10¹⁷ to 10²¹ per cm³ that give the coefficient the carriers' own sign, and leave the Fermi level within 0.5 eV of the gap. At 600 and 900 K it is still rising at one of those limits."]}, "run_times": {"this_property": ["r²SCAN+SOC single point with band energies, 3 runs (14 atoms, 36 k-points): from 10 s (bands at 20 k-points) to 35 s (bands at 104 k-points) on 16 vCPUs (AMD EPYC), summing to 59 s.", "r²SCAN+SOC single point with band energies (14 atoms, 36 k-points, bands at 197 k-points): 3.2 min on 16 vCPUs (Intel Xeon).", "BoltzTraP2, band interpolation and Boltzmann transport, 3 runs (14 atoms, 13 bands): from 13 s to 15 s (both of those: 318 irreducible k-points) on 4 vCPUs (AMD EPYC), summing to 42 s.", "BoltzTraP2, band interpolation and search for valleys (14 atoms, 13 bands, 127 irreducible k-points): 2 s on 4 vCPUs (AMD EPYC).", "Together these used 70 vCPU-minutes."]}}